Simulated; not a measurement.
{"material": "amorphous Sc₂Si₂O₇ on Ge", "family": "amorphous insulators on silicon, germanium and other cubic channels", "design": {"channel": "Ge", "host": "Sc", "guest": "Si", "share": 0.5, "nitrogen": 0}, "what": "one cell of amorphous Sc₂Si₂O₇", "formula": "Sc20O70Si20", "method": "Quenched from the melt with the learned potential PET-MAD, which also gave the vibrations, and relaxed with its cell in r²SCAN (our DFT code). The gap with vibrations is from one snapshot, so its difference from the gap at rest is noisy. A gap is at Γ. It passes over one filled level for every 20 anions, and up to as many empty ones that are spread over fewer than ten atoms. The optical permittivity is from r²SCAN in VASP.", "check_against_measurements": {"summary": "This method failed its check, against internal photoemission from one group on 12 channels and photoemission from seven groups on silicon. Between channels, a change in the insulator's conduction edge over the channel's valence edge was 0.68 eV off (root mean square), where 0.5 was allowed and predicting no change gives 0.70. A change of insulator was 0.69 eV off for electrons, against 0.64, and 0.87 for holes, against 0.92. Without silica, both were about twice as far off as predicting no change. Against internal photoemission, the conduction edges of insulators other than silica lay 0.5 eV too low on silicon, on average, and 0.5 eV too high on germanium. Barriers for holes were 0.7 eV too high on average, and Al₂O₃'s and HfO₂'s on silicon 0.9 to 2.3 eV too high. Nine of the alloy channels weren't compared, SiGe among them. The channel's gap, which the barrier for electrons subtracts, is unchecked, as are the density, the permittivity and the bonds.", "properties": {}}, "caveats": ["By our own rule, a cell is partly crystallised if its cations' strongest Bragg peak is over half a perfect crystal's. Glassy ones have 0.15 to 0.4 of it, and some lie between.", "The hybrid's gaps of these glasses can miss those of real films by about 2 eV either way. Silica's is 9.9 eV against a measured 8.9 (Afanas'ev and Stesmans, 2000)."], "quench_ps": 14.1, "partly_crystallised": false, "density_g_cm3": 2.727, "optical_permittivity_zz": 2.796, "gap_ev": {"r2scan": 4.991, "hse06": 6.347, "dielectric_dependent_pbe0": 8.149, "dielectric_dependent_pbe0_with_vibrations": 7.742}, "cations": {"Sc": {"anions_around": 5.75, "median_bond_angstrom": 2.107}, "Si": {"anions_around": 4.1, "median_bond_angstrom": 1.629}}, "largest_force_left_ev_angstrom": 0.034, "structure_from_learned_potential": {"lattice_angstrom": [[11.689, 0.0, 0.0], [0.0, 11.689, 0.0], [0.0, 0.0, 11.689]], "sites_fractional": [["Sc", 0.4475, 0.9704, 0.7127], ["O", 0.7455, 0.8578, 0.4746], ["O", 0.5756, 0.6646, 0.478], ["Si", 0.9805, 0.3306, 0.2807], ["O", 0.9354, 0.363, 0.4086], ["Si", 0.6689, 0.9476, 0.5432], ["O", 0.6507, 0.2563, 0.4994], ["O", 0.9223, 0.0563, 0.7654], ["Si", 0.9149, 0.9053, 0.0271], ["O", 0.2182, 0.4919, 0.85], ["O", 0.1968, 0.5996, 0.1199], ["O", 0.6198, 0.5856, 0.1228], ["O", 0.4663, 0.1407, 0.7631], ["Si", 0.0214, 0.7742, 0.8222], ["O", 0.9198, 0.2646, 0.9875], ["Sc", 0.4853, 0.4675, 0.1708], ["O", 0.1067, 0.1834, 0.9149], ["Si", 0.4081, 0.1117, 0.8899], ["O", 0.9684, 0.7468, 0.6956], ["O", 0.4223, 0.669, 0.1474], ["Si", 0.0376, 0.3187, 0.9421], ["O", 0.429, 0.4485, 0.8148], ["O", 0.5551, 0.8911, 0.5996], ["Si", 0.9189, 0.6216, 0.6528], ["O", 0.5514, 0.6502, 0.7088], ["Sc", 0.5183, 0.7391, 0.8455], ["O", 0.5757, 0.7904, 0.0188], ["Sc", 0.0785, 0.0494, 0.8077], ["O", 0.7914, 0.4183, 0.5593], ["Si", 0.3849, 0.5132, 0.4601], ["O", 0.4672, 0.4574, 0.5541], ["O", 0.2707, 0.7381, 0.2757], ["Si", 0.3478, 0.5194, 0.9006], ["Sc", 0.637, 0.5491, 0.6094], ["Si", 0.608, 0.2598, 0.1797], ["O", 0.7925, 0.219, 0.6798], ["Sc", 0.3152, 0.2965, 0.0699], ["Sc", 0.0626, 0.501, 0.1206], ["O", 0.4077, 0.8456, 0.4407], ["O", 0.0016, 0.2031, 0.2378], ["O", 0.2807, 0.0247, 0.3754], ["O", 0.9094, 0.4088, 0.1924], ["Sc", 0.2723, 0.1605, 0.5536], ["O", 0.9568, 0.5724, 0.5223], ["O", 0.6492, 0.3895, 0.2146], ["Si", 0.076, 0.518, 0.8406], ["Sc", 0.4361, 0.7115, 0.3401], ["O", 0.3733, 0.6565, 0.9051], ["O", 0.7275, 0.0947, 0.8653], ["O", 0.3837, 0.8052, 0.74], ["Sc", 0.0917, 0.1505, 0.1002], ["Sc", 0.4617, 0.3423, 0.6953], ["O", 0.3222, 0.9927, 0.5882], ["Sc", 0.2116, 0.271, 0.7829], ["O", 0.1065, 0.4032, 0.2802], ["O", 0.4455, 0.5294, 0.3335], ["Sc", 0.2738, 0.8251, 0.8809], ["O", 0.2659, 0.8095, 0.0491], ["O", 0.2554, 0.1489, 0.1487], ["O", 0.4351, 0.1793, 0.4697], ["O", 0.1194, 0.8745, 0.8154], ["Si", 0.5678, 0.167, 0.4335], ["Si", 0.2798, 0.7068, 0.1377], ["O", 0.9854, 0.5328, 0.7348], ["O", 0.7009, 0.1839, 0.1155], ["O", 0.7334, 0.0093, 0.6484], ["O", 0.3266, 0.3477, 0.2476], ["O", 0.7827, 0.6253, 0.6505], ["Si", 0.9342, 0.7224, 0.207], ["Sc", 0.709, 0.7261, 0.3848], ["O", 0.2166, 0.2388, 0.4009], ["O", 0.1614, 0.1375, 0.6896], ["O", 0.4898, 0.2942, 0.1128], ["O", 0.2571, 0.4591, 0.4358], ["O", 0.9864, 0.0263, 0.02], ["Si", 0.8725, 0.4755, 0.4618], ["O", 0.9309, 0.6111, 0.123], ["Sc", 0.7791, 0.5257, 0.1989], ["Sc", 0.6228, 0.9683, 0.964], ["O", 0.1307, 0.3307, 0.0559], ["Sc", 0.343, 0.1574, 0.2984], ["O", 0.5663, 0.9015, 0.8266], ["Sc", 0.8198, 0.1336, 0.0093], ["O", 0.6233, 0.0431, 0.4517], ["O", 0.0111, 0.4711, 0.9585], ["O", 0.4956, 0.077, 0.9896], ["O", 0.0912, 0.6626, 0.8685], ["Si", 0.7929, 0.0924, 0.7407], ["O", 0.1836, 0.8436, 0.4801], ["O", 0.7868, 0.5424, 0.3748], ["Si", 0.2259, 0.3631, 0.342], ["O", 0.0676, 0.3596, 0.8089], ["O", 0.9284, 0.8236, 0.9138], ["O", 0.6314, 0.3796, 0.6878], ["O", 0.3411, 0.6433, 0.4921], ["Si", 0.7197, 0.3091, 0.6085], ["O", 0.7999, 0.7165, 0.2417], ["O", 0.3675, 0.4632, 0.0288], ["Sc", 0.1613, 0.702, 0.4041], ["O", 0.5807, 0.766, 0.2571], ["O", 0.7846, 0.9523, 0.0383], ["Sc", 0.4614, 0.7436, 0.5902], ["O", 0.0246, 0.7032, 0.3095], ["O", 0.5548, 0.19, 0.2941], ["O", 0.3321, 0.2272, 0.9119], ["Si", 0.5601, 0.7119, 0.1295], ["O", 0.3058, 0.299, 0.6453], ["O", 0.9626, 0.8391, 0.1386], ["Si", 0.2963, 0.924, 0.4683], ["O", 0.3273, 0.9973, 0.8609]]}, "structure_after_r2scan": {"lattice_angstrom": [[11.54, 0.021, -0.326], [0.021, 11.747, 0.077], [-0.326, 0.077, 11.601]], "sites_fractional": [["Sc", 0.4483, 0.9705, 0.7086], ["O", 0.7472, 0.8615, 0.4823], ["O", 0.5711, 0.6646, 0.481], ["Si", 0.9798, 0.3284, 0.2815], ["O", 0.9431, 0.3569, 0.4125], ["Si", 0.6707, 0.9478, 0.5501], ["O", 0.6581, 0.2612, 0.504], ["O", 0.9324, 0.0499, 0.7751], ["Si", 0.9194, 0.9028, 0.0325], ["O", 0.2089, 0.4931, 0.8421], ["O", 0.1919, 0.6011, 0.1081], ["O", 0.6148, 0.5836, 0.124], ["O", 0.4618, 0.1411, 0.7557], ["Si", 0.0157, 0.778, 0.8209], ["O", 0.9218, 0.2589, 0.9895], ["Sc", 0.4805, 0.4655, 0.1735], ["O", 0.1081, 0.1903, 0.9104], ["Si", 0.4027, 0.1149, 0.8812], ["O", 0.9606, 0.7523, 0.69], ["O", 0.4193, 0.6701, 0.1461], ["Si", 0.0337, 0.321, 0.9408], ["O", 0.4264, 0.4568, 0.8137], ["O", 0.5564, 0.8905, 0.6023], ["Si", 0.9156, 0.6291, 0.6396], ["O", 0.5636, 0.6516, 0.7152], ["Sc", 0.5207, 0.7378, 0.8493], ["O", 0.5736, 0.7909, 0.0236], ["Sc", 0.0965, 0.0533, 0.8046], ["O", 0.8094, 0.4129, 0.5735], ["Si", 0.3866, 0.5132, 0.4599], ["O", 0.4733, 0.4603, 0.5591], ["O", 0.2703, 0.7375, 0.2705], ["Si", 0.3419, 0.5228, 0.8969], ["Sc", 0.6342, 0.5476, 0.6111], ["Si", 0.6069, 0.258, 0.1825], ["O", 0.7994, 0.216, 0.6928], ["Sc", 0.3116, 0.2974, 0.0624], ["Sc", 0.0518, 0.5091, 0.1254], ["O", 0.405, 0.8419, 0.4421], ["O", 0.999, 0.2025, 0.2369], ["O", 0.2874, 0.0174, 0.3535], ["O", 0.9035, 0.4085, 0.193], ["Sc", 0.2762, 0.1683, 0.5548], ["O", 0.9697, 0.566, 0.5241], ["O", 0.6474, 0.3865, 0.2196], ["Si", 0.0617, 0.5209, 0.8407], ["Sc", 0.4414, 0.7127, 0.3393], ["O", 0.3686, 0.659, 0.9003], ["O", 0.7344, 0.0921, 0.8738], ["O", 0.3849, 0.8067, 0.7366], ["Sc", 0.0907, 0.1543, 0.1013], ["Sc", 0.4646, 0.3441, 0.7042], ["O", 0.319, 0.9966, 0.5769], ["Sc", 0.2024, 0.2875, 0.7743], ["O", 0.1059, 0.401, 0.277], ["O", 0.4449, 0.5307, 0.3351], ["Sc", 0.2748, 0.8252, 0.8761], ["O", 0.262, 0.8123, 0.0435], ["O", 0.2596, 0.151, 0.1417], ["O", 0.4387, 0.1844, 0.4733], ["O", 0.1171, 0.8739, 0.8115], ["Si", 0.5715, 0.1715, 0.4395], ["Si", 0.2752, 0.7073, 0.1324], ["O", 0.9545, 0.5414, 0.7419], ["O", 0.6992, 0.1807, 0.123], ["O", 0.7348, 0.007, 0.6605], ["O", 0.3286, 0.349, 0.2442], ["O", 0.7812, 0.6419, 0.5956], ["Si", 0.9317, 0.7121, 0.2073], ["Sc", 0.7239, 0.7162, 0.4123], ["O", 0.2202, 0.2344, 0.3939], ["O", 0.1612, 0.1494, 0.6832], ["O", 0.487, 0.2926, 0.11], ["O", 0.2616, 0.4517, 0.4353], ["O", 0.9896, 0.024, 0.0328], ["Si", 0.8803, 0.4665, 0.4679], ["O", 0.906, 0.6109, 0.1141], ["Sc", 0.7721, 0.5218, 0.2043], ["Sc", 0.6229, 0.9677, 0.9698], ["O", 0.1299, 0.3337, 0.0571], ["Sc", 0.3498, 0.1556, 0.2947], ["O", 0.5667, 0.9002, 0.8301], ["Sc", 0.8229, 0.1311, 0.0247], ["O", 0.6242, 0.0467, 0.4593], ["O", 0.0042, 0.4721, 0.9595], ["O", 0.4934, 0.0765, 0.9838], ["O", 0.0838, 0.6631, 0.8671], ["Si", 0.8007, 0.0888, 0.7524], ["O", 0.1792, 0.846, 0.4658], ["O", 0.7855, 0.528, 0.3801], ["Si", 0.2299, 0.3597, 0.3373], ["O", 0.0516, 0.3667, 0.8056], ["O", 0.9283, 0.8272, 0.9146], ["O", 0.6399, 0.3803, 0.6939], ["O", 0.3377, 0.6404, 0.4911], ["Si", 0.7289, 0.31, 0.6184], ["O", 0.81, 0.7156, 0.2667], ["O", 0.364, 0.4653, 0.0258], ["Sc", 0.1706, 0.6982, 0.4003], ["O", 0.5861, 0.7599, 0.2626], ["O", 0.7882, 0.9482, 0.0469], ["Sc", 0.4615, 0.7444, 0.591], ["O", 0.0377, 0.6636, 0.2921], ["O", 0.5546, 0.1909, 0.2978], ["O", 0.3328, 0.2341, 0.9002], ["Si", 0.5586, 0.7103, 0.134], ["O", 0.3063, 0.3091, 0.6444], ["O", 0.9681, 0.8287, 0.1434], ["Si", 0.2937, 0.925, 0.4568], ["O", 0.3164, 0.0037, 0.8501]]}, "run_times": ["r²SCAN and HSE06 on the channel's crystal in our DFT code (8 atoms): 44 s on 16 vCPUs (Intel Xeon).", "melt, quench and vibrations of the glass with PET-MAD, 6 runs (110 atoms): 1,724 to 2,504 s each on 4 vCPUs (AMD EPYC).", "r²SCAN relaxation of the glass in our DFT code, 6 runs (110 atoms): 144 to 370 s each on 16 vCPUs (AMD EPYC, Intel Xeon).", "levels of the glass in our DFT code, once with HSE06 and twice with dielectric-dependent PBE0, 6 runs (110 atoms): 204 to 1,012 s each on 16 vCPUs (AMD EPYC).", "melt and quench of the insulator on the channel with PET-MAD, 10 runs (236 atoms): 1,069 to 1,780 s each on 16 vCPUs (AMD EPYC).", "r²SCAN relaxation of the stack in our DFT code, 10 runs (236 atoms): 254 to 833 s each on 16 vCPUs (AMD EPYC, Intel Xeon)."]}